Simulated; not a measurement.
{"defect": "a dangling bond on As, backed by two Ga and one Al", "passivant": "OH", "place": "1.0 Å into the GaAs from interface 2, the lower As-terminated (001) face of GaAs under Al₂O₃", "stack": "Al₂O₃ on As-terminated GaAs(001)", "series": ["one dangling bond's passivants (at H107, a dangling bond on As, backed by two Ga and one Al) in a stack of Al₂O₃ on As-terminated GaAs(001), by the passivant", "OH on the dangling bonds in a stack of Al₂O₃ on As-terminated GaAs(001)"], "model": "The clean cell has 242 atoms and is 11.3 × 11.3 Å in the plane. It repeats 19 Å of GaAs and 12 Å of amorphous Al₂O₃, with no vacuum. The cell is a periodic stack of 19 Å of GaAs(001), at its own r²SCAN lattice in the plane, and 12 Å of amorphous Al₂O₃, of about 3.1 g/cm³. The channel's two faces have 12 As–Al and 4 As–H bonds, and 4 As–As between their own atoms. The film has just enough oxygen to close every shell. The learned potentials NEP89 and PET-MAD melted the film and cooled it over about 110 ps, with restraints that kept the faces' chosen bonds, the layers and a small dipole, and kept it from crystallising. It was chosen from several such quenches for a clean gap and a weak field in the channel, in r²SCAN. r²SCAN made and undid 24 defects in it, to let it settle, and relaxed its atoms and its period. A real interface has many local structures, and this is only one model. Its faces' As was allowed to bond to the film's metal but not to O, which sets a large dipole. Eight As atoms there are threefold. In HSE06 the film's bands, and probably its defects' levels with them, lie 1.0 eV lower against the channel than on a cation-terminated (001) face, and the barrier for electrons is 0.4 eV in place of 1.4. Measured barriers are nearer the latter.", "method": "Plane-wave PAW DFT in our DFT code, with waves that fade out about a cutoff of 510 eV and end at 561, the one k-point (¼, ¼, ¼) and 0.01 eV of Gaussian smearing. The meta-GGA r²SCAN and the screened hybrid HSE06 each relaxed all the atoms, at a fixed lattice. The learned potential PET-MAD, which knows no charge, relaxed 10 starts of the bare defect and 52 with the passivant, and proposed their forms. Rough neutral single points, and then the relaxed states' orbitals, suggested which charges could be stable with the Fermi level between about -1.6 and 1.8 eV on HSE06's scale below. No charge past ±4 was tried, nor past ±2 in a cell that differs from the clean one only by an O atom or an added H. r²SCAN relaxed the likeliest forms, and any that were built by rule, with the charge +1, 0 or −1 when bare and 0 with the passivant. In each charge that the passivated one held, it also relaxed any new form among the lowest two that another learned potential found from those forms and 32 or more distortions. For the passivated defect that search had two rounds, whose starts and forms are counted together, repeats included. The second had more and other distortions, and handed up to twice as many forms to r²SCAN. HSE06 relaxed the lowest of them, and further starts. Each charge's lowest state was then solved again with a free spin and a search for lower electronic states. A charge counts only if it stays at the defect, and its periodic images are removed by this study's own solution of Komsa and Pasquarello's model for layered dielectrics. The single points are only of the charges that HSE06 holds. So small a cell can't show a shallow level. A layer's band edges are calculated apart, in the same functional on a k-mesh, and lined up by the potential at its inner atoms. They are the bulk material's, and lack a thin layer's confinement, though a monolayer's are those of the lone sheet. A crystal's have r²SCAN's shift from spin–orbit coupling, which nothing else has, and a glass's lie in the tails of its bands. No energy has vibrations or temperature.", "known_errors": "Against 10 measured activation energies of H₂'s reaction with dangling bonds and of the H's loss, with zero-point terms, HSE06 was 0.35 eV off on average (16% of their size). That missed our marks, but beat predicting no change between like cases. The others' mean misses were: HISS 0.36 eV (17%), r²SCAN 0.39 eV (18%). At the Si and Ge of a channel, its barriers counted from H₂ in the gas were on average 0.33 eV too low (21%), and its energies to free an H atom 0.48 eV too high (18%). Some of the measured barriers count from H₂ dissolved in the oxide, which could move that first error by 0.1 eV (6%) either way. Those are all in Si, SiGe, SiC or SiO₂, and no other material's, passivant's or step's energy was checked. r²SCAN's anharmonic X–H stretches were on average 2.6% from 12 measured ones, some of them on free surfaces. That failed our check, as it did no better between like cases than predicting no change. Against 10 measured levels of dangling bonds at Si and SiC under SiO₂, HSE06 was 0.58 eV off on average (28% of the gap). That failed our check, as it did no better between like cases than predicting no change. On Si its +1/0 levels were on average 0.31 eV too low (28%), and its 0/−1 levels 0.13 eV too high (12%). On SiC those of a C adatom over a second-layer C, which may not be the measured centre, were 2.01 eV too high (62%). Against 46 measured levels of main-group defects in bulk crystals, placed in the middle of such stacks' channels, HSE06 gave a value for 43, and was 0.13 eV off on average (7% of the gap). That missed our marks, but beat predicting no change between like cases. Against 24 measured levels of transition metals placed likewise, HSE06 was 0.18 eV off on average (13% of the gap). That passed our check. Against 9 measured levels in insulators, which are less surely assigned, HSE06 gave a value for 7, and was 0.54 eV off on average (8% of the insulator's calculated gap), mostly too low. That missed our marks, but beat predicting no change between like cases. Against 36 measured valence offsets at insulators, HSE06 was 0.73 eV off on average (36% of their size), mostly too low. That missed our marks, but beat predicting no change between like cases. HSE06's isotropic hyperfine couplings were a median of 22% from 9 measured ones. That missed our marks, but beat predicting no change between like cases. This stack's HSE06 barrier for holes from GaAs into amorphous Al₂O₃, as a mean over its interfaces, is 1.01 eV (36%) over the median of 3 laboratories' measurements, which span 0.7 eV. This stack's HSE06 barrier for electrons from the valence edge of GaAs into amorphous Al₂O₃, as a mean over its interfaces, is 1.87 eV (54%) under the median of 2 laboratories' measurements. A 4×4 k-mesh moved r²SCAN's formation energies of seven defects by up to 0.03 eV (about 1%) in a stack on Si that is 12 Å wide, and a Si vacancy's by 0.18 eV (about 5%) in one of 11 Å. The search for forms had one round unless the method says two, and it can miss a lower one, above all in a glass. After one round, a harder search put some charge over 0.1 eV lower in r²SCAN in 18 of 70 random defects, by 0.55 eV on average (19% of those formation energies) and up to 1.3. After two, a third round did so in 8 of 50 others, by 0.47 eV on average (23% of those formation energies) and up to 1.0. A state with fewer than two unpaired electrons had our DFT code's light search for lower electronic states, and its standard one lowered none of 180 such states. In 139 defects, VASP's r²SCAN levels on the same structures differed by 0.02 eV on average (0.8% of the first layer's HSE06 gap). In 73 cases drawn at random, a wider search from another seed found a passivated form over 0.1 eV lower in r²SCAN for 21, by up to 3.44 eV (74% of its binding energy). In 69 cases, VASP's r²SCAN binding energy on the same structures differed by 0.03 eV on average (0.5%).", "notes": ["The stack was built round an H atom at this site, so a larger passivant may have less room than one that was there as the insulator grew.", "In each charge the search preferred forms in which the passivant stays as a cap on that atom. One with other bonds can be lower.", "In HSE06 the passivant isn't only a cap, as it also bonds to other atoms: in charge 0, Al184. Such a charge's energies aren't those of one bond.", "With the passivant: No other charge was run, as no form had an orbital at the defect that could take one in that range. This cell can't show a shallow level."], "conventions": "Edges, levels and orbitals count from each functional's own valence edge of GaAs, where that layer comes nearest to the bare defect. A built-in field makes that edge vary with depth, which moves any energy that changes the charge. A binding energy is what it takes to remove the passivant, and a reaction energy is negative where passivation gives energy off. An energy at an edge or at mid-gap has the Fermi level there in GaAs, and each defect in its lowest held charge. Atoms keep their numbers in the clean stack, added ones follow those, and z runs across the layers. Each near atom is at its periodic image nearest the defect, so a bond may cross the cell's edge. An IAO charge is an atom's charge in our DFT code's intrinsic atomic orbitals.", "band_edges_eV": {"HSE06": {"GaAs": {"valence": 0.0, "conduction": 1.25}, "amorphous Al₂O₃": {"valence": -3.64, "conduction": 1.79}}, "HISS": {"GaAs": {"valence": 0.0, "conduction": 1.62}, "amorphous Al₂O₃": {"valence": -4.22, "conduction": 2.29}}, "TASK": {"GaAs": {"valence": 0.0, "conduction": 1.56}, "amorphous Al₂O₃": {"valence": -3.36, "conduction": 2.76}}, "r²SCAN": {"GaAs": {"valence": 0.0, "conduction": 0.85}, "amorphous Al₂O₃": {"valence": -3.06, "conduction": 1.32}}, "G₀W₀ from HSE06, in the bulk crystal, on HSE06's scale, with no like correction to the defect's levels": {"known_error": "G₀W₀'s edges aren't shown to be better than the hybrids'. It has no vertex terms or vibrations, its gap of Si is 1.41 eV, or 26% over the 1.12 measured at room temperature, and a start from r²SCAN made seven crystals' gaps 6 to 15% narrower.", "GaAs": {"valence": -0.58, "conduction": 0.91}}}, "binding_energy_eV": {"against a free OH radical": {"at the valence edge": {"HSE06": 2.34, "HISS": 2.33, "r²SCAN": 2.85}, "at mid-gap": {"HSE06": 2.96, "HISS": 3.14, "r²SCAN": 3.28}, "at the conduction edge": {"HSE06": 3.26, "HISS": 3.23, "r²SCAN": 3.57}}}, "reaction_energy_at_mid-gap_eV": {"exchanging atoms with O₂ molecules and H₂ molecules": {"HSE06": -2.57, "HISS": -2.91, "r²SCAN": -2.83}, "from H₂O, giving off 1/2 H₂": {"HSE06": 0.04, "HISS": -0.16, "r²SCAN": -0.34}}, "effect on the gap of GaAs": {"bare, it has a deep level in the gap; with the passivant, it is neutral across the gap": ["HSE06", "HISS", "r²SCAN"]}, "lowest_held_charges_as_the_Fermi_level_rises_through_that_gap": {"bare": {"HSE06": ["+1", "−1"], "HISS": ["+1", "−1"], "TASK": ["+1", "−1"], "r²SCAN": ["+1", "−1"]}, "passivated": {"HSE06": ["0"], "HISS": ["0"], "r²SCAN": ["0"]}}, "charge_transition_levels_eV": {"bare": {"+1/−1": {"HSE06": 1.09, "HISS": 1.26, "TASK": 0.89, "r²SCAN": 0.79}}, "passivated": "No deep level was found."}, "agreement_of_the_functionals": {"spread_of_the_binding_energy_at_mid-gap": "0.32 eV, or 11% of HSE06's binding energy", "all_give_the_reaction_with_the_elements_one_sign": true, "all_give_one_effect_on_the_gap": true}, "bare_at_mid-gap_in_HSE06": [{"charge": "+1", "net_spin_moment_mu_B": 0, "atoms": [{"atom": "As3", "bonds_angstrom": {"As6": 2.483, "Ga11": 2.491, "Ga12": 2.519, "Al184": 2.774}, "bond_angles_degrees": [92.9, 99.7, 102.8, 107.6, 117.2, 132.5], "iao_charge": -0.08, "iao_charge_in_the_clean_stack": -0.13}], "new_bonds_angstrom": {"As3–As6": 2.48}, "largest_move_of_a_host_atom_angstrom": {"within 5 Å": 1.23, "beyond": 0.12}, "included_correction_for_periodic_images_eV": 0.04}], "passivated_in_HSE06": [{"charge": "0", "net_spin_moment_mu_B": 0, "atoms": [{"atom": "O243", "bonds_angstrom": {"H244": 0.987, "Al184": 1.879, "As3": 1.885}, "bond_angles_degrees": [115.7, 116.6, 121.8], "iao_charge": -0.7}, {"atom": "H244", "bonds_angstrom": {"O243": 0.987}, "iao_charge": 0.37}, {"atom": "As3", "bonds_angstrom": {"O243": 1.885, "Ga11": 2.438, "Ga12": 2.462}, "bond_angles_degrees": [99.0, 100.4, 105.0], "iao_charge": 0.23, "iao_charge_in_the_clean_stack": -0.13}, {"atom": "Al184", "bonds_angstrom": {"O196": 1.862, "O243": 1.879, "O215": 1.886, "O125": 1.886, "O208": 1.909, "O181": 1.95}, "iao_charge": 1.26, "iao_charge_in_the_clean_stack": 1.18}], "new_bonds_angstrom": {"As3–O243": 1.88, "Al184–O243": 1.88, "O243–H244": 0.99}, "broken_bonds_angstrom": {"As3–Al184": 3.29}, "largest_move_of_a_host_atom_angstrom": {"within 5 Å": 1.04, "beyond": 0.16}, "included_correction_for_periodic_images_eV": 0.0, "near_atoms_angstrom": {"O243": [-0.2, -0.09, -0.53], "H244": [-0.73, -0.8, -0.1], "As3": [0.93, 0.89, 0.63], "Al184": [0.2, -0.3, -2.35], "Ga12": [1.91, -0.94, 1.94], "Ga11": [-0.77, 1.86, 2.08], "O125": [2.07, -0.14, -2.16], "O208": [0.22, 1.6, -2.55], "O196": [0.21, -2.15, -2.18], "O215": [-1.63, -0.5, -2.75], "As6": [-2.37, -2.58, 0.22], "Al221": [2.12, 1.69, -2.41], "Al180": [-1.64, -2.49, -2.29], "Al154": [3.09, -1.51, -1.6], "Ga16": [-3.61, -0.91, 1.58], "Al173": [-1.05, 2.66, -3.11], "Ga9": [-0.98, -3.72, 1.8], "O181": [0.33, -0.41, -4.29], "O116": [2.13, 3.44, -1.87], "As20": [3.42, 0.51, 3.31], "As19": [0.59, 3.29, 3.52]}}], "hydrogen's_vibrations_in_r²SCAN": {"charge": "0", "stretches_with_only_that_bond's_atoms_moving_per_cm": [{"bond": "O243–H244", "length_angstrom": 0.995, "with_H": {"harmonic": 3095, "anharmonic_fundamental": 2692}, "with_D": {"harmonic": 2253, "anharmonic_fundamental": 2045}}]}, "run_times": ["r²SCAN relaxation in our DFT code, 11 runs (241 to 243 atoms): 146 to 2,433 s each on 16 vCPUs (AMD EPYC, Intel Xeon).", "search of the defect's forms with the learned potential PET-MAD, 3 runs (241 to 243 atoms): 136 to 429 s each on 16 vCPUs (AMD EPYC, Intel Xeon).", "r²SCAN single point with a search for lower states in our DFT code, 4 runs (241 to 243 atoms): 100 to 299 s each on 32 vCPUs (AMD EPYC, AMD EPYC 9755, Intel Xeon).", "r²SCAN rough single points on the proposed forms in our DFT code, 3 runs (241 to 243 atoms): 121 to 420 s each on 16 vCPUs (AMD EPYC, Intel Xeon).", "r²SCAN relaxation in our DFT code, 3 runs (241 atoms): 29 to 39 s each on one H100.", "HSE06 relaxation in our DFT code (242 atoms): 32 s on one H200.", "HSE06 single point with a search for lower states in our DFT code (242 atoms): 48 s on one H200.", "HSE06 relaxation in our DFT code, 6 runs (241 to 243 atoms): 251 to 2,585 s each on 32 vCPUs (AMD EPYC, AMD EPYC 9755, Intel Xeon).", "HSE06 single point with a search for lower states in our DFT code, 2 runs (241 atoms): 46 s each on one H100.", "HISS single point with a search for lower states in our DFT code, 2 runs (241 to 243 atoms): 823 to 891 s each on 32 vCPUs (AMD EPYC).", "HISS single point with a search for lower states in our DFT code (242 atoms): 74 s on one H200.", "HISS single point with a search for lower states in our DFT code (241 atoms): 62 s on one H100.", "TASK single point with a search for lower states in our DFT code, 3 runs (241 to 242 atoms): 99 to 339 s each on 32 vCPUs (AMD EPYC, AMD EPYC 9755).", "relaxations with a learned potential, and not DFT, 2 runs (243 atoms): 7 to 16 s each on one shared H100.", "HSE06 single point with a search for lower states in our DFT code (243 atoms): 923 s on 32 vCPUs (AMD EPYC).", "r²SCAN displacements of hydrogen in our DFT code (243 atoms): 436 s on 16 vCPUs (Intel Xeon)."]}